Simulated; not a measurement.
{"formula": "Rh2Zn2Al7", "space_group": "C2/m", "property": "relaxed structure and formation energy", "method": {"name": "r²SCAN", "program": "dft", "known_error": "On alloys and other crystals with few anions or none in our tests, it missed measured formation enthalpies by 0.05 eV per atom and volumes by 1.5% on average. Its competing phases and elements may have used any of our builds. Put on one zero, their energies agreed within 0.13 meV per atom in nine of ten, but about one magnetic run in fifty ended in another state."}, "notes": ["A learned potential took the relaxation's first steps, and DFT finished it. No distortion of lower symmetry was looked for, except any that an order of spins or orbitals brings, so the crystal may be unstable against one.", "The hull is built from a list of measured and predicted phases of these elements, in the same method. Most of those were relaxed by a learned potential and then loosely by DFT, which in a few left the potential's cell as it was.", "In our tests the cohesive energies of 22 transition metals missed by 0.4 eV per atom on average, and a compound carries its elements' errors in proportion.", "The states at the Fermi level are averaged over about 0.1 eV.", "A label such as Al1 counts that element's sites, in the structure's order.", "The formation energy is relative to fcc Rh, hcp Zn and fcc Al.", "Our list of phases has no other structure of this formula, so none was compared."], "values": {"formation_energy_eV_per_atom": -0.455, "energy_above_hull_meV_per_atom": 57, "cohesive_energy_eV_per_atom": 4.0, "band_gap_eV": 0.0, "states_at_fermi_level_per_eV_per_atom": 0.22, "unenhanced_sommerfeld_coefficient_mJ_per_K2_per_mol_of_atoms": 0.52, "density_g_per_cm3": 5.34, "volume_Å3_per_atom": 14.85, "magnetic_order": "none", "dimensions_of_bonding": 3, "is_polar": false, "nearest_neighbours_Å": {"Rh–Al": 2.43, "Zn–Al": 2.67}, "neighbours": {"Rh": "8 Al at 2.43 to 2.73 Å, 2 Zn at 2.69 Å and 1 Rh at 3.04 Å", "Zn": "8 Al at 2.67 to 2.93 Å, 2 Rh at 2.69 Å and 1 Zn at 2.86 Å", "Al1": "2 Rh at 2.43 Å and 10 Al (2 at 2.66, 4 at 2.79 and 4 at 2.88 Å) [icosahedron]", "Al2": "1 Rh at 2.50 Å, 8 Al at 2.55 to 3.26 Å and 4 Zn (2 at 2.67 and 2 at 2.68 Å)", "Al3": "3 Rh (1 at 2.53, 1 at 2.61 and 1 at 2.73 Å), 2 Zn at 2.69 and 2.93 Å and 10 Al at 2.79 to 3.33 Å"}, "lowest_mixture_of_other_formulas": [{"formula": "Rh2Al9", "space_group": "P2_1/c", "share_of_atoms": 0.5, "formation_energy_eV_per_atom": -0.517, "structure_is_from": "the Materials Project"}, {"formula": "Rh2Al5", "space_group": "P6_3/mmc", "share_of_atoms": 0.318, "formation_energy_eV_per_atom": -0.797, "structure_is_from": "the Materials Project"}, {"formula": "Zn", "share_of_atoms": 0.182}], "energy_above_that_mixture_meV_per_atom": 57}, "structure": {"cell": {"a": 6.355, "b": 7.548, "c": 7.021, "beta": 104.11}, "sites": [["Rh", "4i", 0.3841, 0, 0.6654], ["Zn", "4g", 0, 0.3106, 0], ["Al", "2c", 0, 0, 0.5], ["Al", "4i", 0.1331, 0, 0.8904], ["Al", "8j", 0.2187, 0.3153, 0.6785]], "relaxed_in": "r²SCAN", "before_relaxation": {"source": "a calculated one from the Alexandria database", "space_group": "C2/m", "cell": {"a": 6.365, "b": 7.552, "c": 7.24, "beta": 103.8}, "sites": [["Rh", "4i", 0.3831, 0, 0.666], ["Zn", "4g", 0, 0.3134, 0], ["Al", "2c", 0, 0, 0.5], ["Al", "4i", 0.1214, 0, 0.8801], ["Al", "8j", 0.2206, 0.3169, 0.6766]]}}, "notes_on_the_results": {"notes": ["No lower state came from starting with parallel spins."]}, "run_times": {"relaxation_and_ground_state": ["The learned potential PET-MAD, first guess at the structure, which DFT may not use (11 atoms): 19 s on 4 vCPUs (AMD EPYC).", "r²SCAN single point, 2 runs (11 atoms): 11 s (63 k-points, spin-polarised) and 17 s (245 k-points, light settings) on 4 vCPUs (AMD EPYC).", "r²SCAN single point, 3 runs (11 atoms): from 8 s (245 k-points, spin-polarised, light settings) to 10 s (600 k-points) on 16 vCPUs (AMD EPYC), summing to 27 s.", "r²SCAN relaxation, 2 runs (11 atoms): 12 s (256 k-points, 7 steps) and 19 s (600 k-points, 6 steps) on 16 vCPUs (AMD EPYC).", "r²SCAN single point with band energies (11 atoms, 288 k-points, bands at 399 k-points): 11 s on 16 vCPUs (AMD EPYC).", "Together these used 22 vCPU-minutes."]}}